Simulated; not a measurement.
{"formula": "ZrTeSeS", "space_group": "P2_1/m", "property": "one free layer's structure and bands, and the energy to peel it off the crystal", "method": {"name": "r²SCAN+rVV10, with HSE06 for the gap that is marked so", "program": "dft", "known_error": "In our tests its exfoliation energies lay within the wide scatter of measurements for three crystals and 35% under the one measurement for a fourth, the gaps of 11 monolayers were on average a fifth narrower than tunnelling spectra give on a substrate (which itself narrows them), and the ionisation energies of three dichalcogenides were within 0.15 eV of the usual values on a substrate, so that with the narrow gaps their affinities came out 0.4 to 0.6 eV too large, while wide-gap BN's ionisation energy was 1.5 eV too small. Those tests were all without HSE06."}, "notes": ["X lies along the layer's a, and Y along its b.", "The layer's other figures leave out spin–orbit coupling.", "The shortest contact between the crystal's layers is Te–Se.", "The layer was relaxed with about 14 Å of vacuum between its images, keeping its symmetry, and wasn't tested for distortions or unstable vibrations. Its cell is converged to about 0.3% by its stress, with any steps made between relaxations in fixed cells.", "The space group and the ground state are the bulk crystal's, as are the sizes of the errors in the later notes, though their warnings about the method hold for the layer too."], "caution": "Some of these results are doubtful; see the notes after them.", "structure": {"free_layer": {"layer_group_in_its_standard_setting": "p2_1/m11", "cell": {"a": 3.793, "b": 5.348, "gamma": 90.0}, "columns": ["element", "x", "y", "height_Å"], "atoms": [["Zr", 0.75, 0.256, -1.352], ["Zr", 0.25, 0.744, 1.352], ["Te", 0.25, 0.4779, -3.369], ["Te", 0.75, 0.5221, 3.369], ["Se", 0.25, 0.0088, -2.836], ["Se", 0.75, 0.9912, 2.836], ["S", 0.75, 0.7449, -0.432], ["S", 0.25, 0.2551, 0.432]], "relaxed_in": "r²SCAN+rVV10"}, "bulk_crystal": {"cell": {"a": 5.348, "b": 3.793, "c": 9.842, "beta": 100.53}, "sites": [["Zr", "2e", 0.209, 0.25, 0.3605], ["Te", "2e", 0.6371, 0.25, 0.8473], ["Se", "2e", 0.089, 0.25, 0.7935], ["S", "2e", 0.73, 0.25, 0.455]], "relaxed_in": "r²SCAN+rVV10", "starting_structure": "a calculated one from the Open Quantum Materials Database"}}, "values": {"exfoliation_energy_meV_per_Å2": 21.9, "exfoliation_energy_meV_per_atom": 56, "layer_band_gap_eV": 0.11, "layer_gap_is_direct": false, "layer_least_direct_gap_eV": 0.24, "layer_valence_top_at": "a point 0.2 of the way from Γ to Y", "layer_conduction_bottom_at": "Y", "layer_band_gap_hse06_eV": 0.49, "layer_band_gap_with_spin_orbit_eV": 0.18, "layer_ionisation_energy_eV": 4.99, "layer_electron_affinity_eV": 4.88, "layer_magnetic_order": "none", "layer_thickness_between_outermost_nuclei_Å": 6.74, "layer_strain_when_freed_percent": 0.0, "layer_spacing_in_the_crystal_Å": 9.68, "shortest_contact_between_layers_Å": 4.04}, "ground_state": {"method": "r²SCAN+rVV10", "program": "dft", "energy_above_hull_meV_per_atom": 53, "magnetic_order": "none"}, "notes_on_the_results": {"notes": ["Where the edges lie is less sure than the gap, since other valleys may come close.", "In HSE06, by the DFT code, at the same positions and without spin–orbit coupling, the layer's gap is 0.49 eV, indirect by 0.15 eV. The crystal's gap in HSE06 is 0.23 eV.", "In the DFT code's r²SCAN+rVV10, the layer's gap is 0.18 eV with spin–orbit coupling and 0.11 eV without. The gaps alone don't show whether it has inverted the bands.", "The remaining notes are on the crystal's structure and ground state.", "The ground state's bands, in r²SCAN+rVV10, touch or overlap only slightly, and that functional can close a real gap."]}, "run_times": {"this_property": ["r²SCAN+rVV10 single point, 9 runs (8 atoms): from 16 s to 39 s (both of those: 1,155 k-points) on 16 vCPUs, summing to 3.8 min.", "r²SCAN+rVV10 single point, 2 runs (8 atoms): 11 s (30 k-points) and 14 s (48 k-points, cell with vacuum) on 4 vCPUs (Intel Xeon).", "r²SCAN+rVV10 relaxation in a fixed cell, 3 runs (8 atoms, 165 k-points, cell with vacuum): from 24 s to 30 s (both of those: 5 steps) on 16 vCPUs (Intel Xeon), summing to 80 s.", "r²SCAN+rVV10 single point with band energies, 3 runs (8 atoms, 48 k-points, cell with vacuum): from 11 s to 17 s (both of those: bands at 82 k-points) on 16 vCPUs (Intel Xeon), summing to 40 s.", "r²SCAN+rVV10 single point with band energies (8 atoms, 48 k-points, bands at 16 k-points, cell with vacuum): 16 s on 4 vCPUs (Intel Xeon).", "HSE06 single point with band energies, 16 runs (8 atoms, 42 k-points): from 26 s to 58 s (both of those: bands at 14 k-points) on 32 vCPUs (Intel Xeon), summing to 10 min.", "HSE06 single point with band energies, 3 runs (8 atoms, 80 k-points): from 23 s (bands at 10 k-points) to 49 s (bands at 3 k-points) on 16 vCPUs, summing to 96 s.", "r²SCAN+rVV10+SOC single point with band energies, 2 runs (8 atoms, 30 k-points): 14 s (with a search for the band edges over many further k-points) and 18 s (bands at 15 k-points) on 16 vCPUs.", "Together these used 7.6 vCPU-hours."]}}